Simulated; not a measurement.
{"formula": "La3FeInS7", "space_group": "P6_3", "property": "surface energy and band edges", "of": {"face": "(1 0 -1 0)", "termination": "half a plane of Fe, with S at 0.71 Å, S at 0.82 Å, S at 1.16 Å, La at 1.29 Å, LaS at 1.97 Å, InS at 2.91 Å, La at 3.32 Å, S at 3.79 Å, S at 4.26 Å, S at 4.54 Å, S at 5.01 Å, La at 5.48 Å, InS at 5.89 Å, LaS at 6.83 Å, La at 7.51 Å, S at 7.65 Å, S at 7.99 Å, S at 8.10 Å, 2 Fe at 8.83 Å and S at 9.57 Å beneath it as cut"}, "method": {"name": "r²SCAN on a slab, with HSE06 for the band edges that are marked so", "program": "dft", "known_error": "Magnets with a gap are untested, and on ten faces of other crystals ionisation energies were on average 0.8 eV too low in r²SCAN and 0.4 eV off in HSE06, and up to 1.7 and 1.1 too low."}, "notes": ["Those differ slightly, which adds to the error of any difference between the runs, and can by itself fail a check.", "The slab was started in the crystal's magnetic order, and no other was tried at the face.", "The moments are sizes, for each element's outermost atoms, however deep those lie. Each is within a sphere whose radius is about 0.4 of its atom's shortest bond, so a change in that bond at the face changes the value by that alone.", "The cut leaves half of one plane on each side, and a face that ends in a whole plane can have very different values.", "The cut breaks 9.3 Fe–S (2.55 to 2.61 Å) and 9.3 La–S (2.91 to 3.10 Å) bonds per nm², for the two new faces together.", "The slab's atoms weren't shaken in DFT, so any distortion that orders the orbitals at the face may have been missed. In our tests with a U on six faces whose ions have a choice of orbitals, shaking lowered two surface energies, by 12 and 23%.", "The slab is bare and stoichiometric. A learned potential (PET-OMat) chose its cut and starting positions, from which r²SCAN relaxed it, with its middle held. A reconstruction may have been missed.", "The remaining notes are on the crystal's structure and ground state.", "r²SCAN can choose the wrong magnetic order, or give one to a crystal that really has none."], "caution": "The crystal's structure or ground state is in some doubt; see the notes after the results.", "structure": {"cell": {"a": 10.179, "c": 6.337}, "sites": [["La", "6c", 0.1497, 0.3737, 0], ["Fe", "2a", 0, 0, 0.3109], ["In", "2b", "1/3", "2/3", 0.4275], ["S", "2b", "1/3", "2/3", 0.8067], ["S", "6c", 0.0829, 0.5683, 0.2613], ["S", "6c", 0.0939, 0.2268, 0.5722]], "relaxed_in": "r²SCAN", "starting_structure": "a measured one from the Crystallography Open Database", "slab": {"atoms": 96, "thickness_A": 35.4, "surface_cell": {"a": 6.34, "b": 10.13, "gamma": 90.0}}}, "values": {"surface_energy_J_per_m2": 0.59, "ionisation_energy_eV": 4.93, "electron_affinity_eV": 4.14, "ionisation_energy_hse06_eV": 5.92, "electron_affinity_hse06_eV": 3.28, "gap_at_face_eV": 0.79, "tensile_surface_stress_averaged_over_directions_N_per_m": -0.4, "outer_atoms_move_out_from_slab_middle_A": {"Fe": -0.73}, "moment_within_spheres_of_topmost_atoms_μB": {"Fe": 3.09}, "their_moment_within_spheres_in_the_crystal_μB": {"Fe": 3.39}}, "ground_state": {"method": "r²SCAN", "program": "dft", "energy_above_hull_meV_per_atom": 13, "magnetic_order": "antiferromagnetic", "kind_of_order_is_decided_in_this_method": false}, "notes_on_the_results": {"notes": ["Another cut of this face gives 0.65 J/m².", "The remaining notes are on the crystal's structure and ground state.", "The magnetic order is undecided, since the states that were compared may fill their orbitals differently.", "A distortion to a lower symmetry strains the crystal by up to 0.6% and shifts atoms by up to 0.04 Å, which is averaged out in the structure that is given.", "Without a U, the gap in r²SCAN of a compound with moments on an open d shell can be several times too narrow."]}, "run_times": {"this_property": ["The learned potential PET-OMat, first guess at the structure, which DFT may not use (48 atoms): 11 s on 4 vCPUs (Intel Xeon).", "The learned potential PET-OMat, screening and relaxations of candidate slabs, 7 runs: from 8 s (at most 96 atoms) to 9.5 min (at most 200 atoms, 7 faces) on 16 vCPUs, summing to 26 min.", "r²SCAN single point, 6 runs (spin-polarised, cell with vacuum): from 12 min (240 atoms, 4 k-points) to 69 min (192 atoms, 15 k-points) on 32 vCPUs, summing to 2.9 h.", "r²SCAN single point, 5 runs (48 atoms, spin-polarised): from 1.8 min (36 k-points) to 2.9 min (15 k-points, cell with vacuum) on 16 vCPUs (AMD EPYC), summing to 12 min.", "r²SCAN single point, out of memory, 2 runs (240 atoms, 16 k-points, spin-polarised, cell with vacuum): 24 to 25 s each on 16 vCPUs (AMD EPYC).", "r²SCAN relaxation in a fixed cell, 2 runs (48 atoms, 12 k-points, spin-polarised, cell with vacuum): 3.2 min (6 steps) and 3.9 min (5 steps) on 16 vCPUs (AMD EPYC).", "r²SCAN relaxation in a fixed cell (96 atoms, 12 k-points, spin-polarised, cell with vacuum, 6 steps): 4.1 h on 16 vCPUs (AMD EPYC).", "r²SCAN single point (96 atoms, 15 k-points, spin-polarised, cell with vacuum): 2.3 h on 16 vCPUs (AMD EPYC).", "r²SCAN single point (48 atoms, 195 k-points, spin-polarised): 54 min on 32 vCPUs (AMD EPYC).", "r²SCAN single point with band energies (96 atoms, 15 k-points, bands at 17 k-points, spin-polarised, cell with vacuum): 15 min on 16 vCPUs (AMD EPYC).", "r²SCAN single point with band energies (144 atoms, 24 k-points, bands at 14 k-points, spin-polarised, cell with vacuum): 29 min on 32 vCPUs (Intel Xeon).", "HSE06 single point with band energies (24 atoms, 12 k-points, bands at 1 k-point, spin-polarised): 80 s on 32 vCPUs (AMD EPYC).", "r²SCAN single point with band energies, 2 runs (24 atoms, bands at 1 k-point, spin-polarised): 35 s (12 k-points) and 71 s (45 k-points) on 16 vCPUs (AMD EPYC).", "r²SCAN single point, 6 runs (spin-polarised): from 62 s (48 atoms, 6 k-points, cell with vacuum) to 13 min (144 atoms, 6 k-points, cell with vacuum) on 16 vCPUs (AMD EPYC), summing to 33 min.", "r²SCAN single point, 4 runs (spin-polarised): from 7.9 min (48 atoms, 264 k-points) to 34 min (144 atoms, 24 k-points, cell with vacuum) on 32 vCPUs, summing to 86 min.", "HSE06 single point (48 atoms, 6 k-points, spin-polarised, cell with vacuum): 9.9 min on 16 vCPUs (AMD EPYC).", "HSE06 single point (96 atoms, 4 k-points, spin-polarised, cell with vacuum): 25 min on 32 vCPUs (Intel Xeon).", "r²SCAN relaxation in a fixed cell, with its SCF unconverged, 2 runs (96 atoms, 12 k-points, spin-polarised, cell with vacuum, 1 step): 6.6 to 12 h each on 16 vCPUs (AMD EPYC).", "r²SCAN relaxation in a fixed cell, out of memory (96 atoms, 12 k-points, spin-polarised, cell with vacuum): 10 s on 32 vCPUs (AMD EPYC).", "r²SCAN relaxation in a fixed cell (96 atoms, 6 k-points, spin-polarised, cell with vacuum, 7 steps): 9.6 min on 16 vCPUs (AMD EPYC).", "r²SCAN relaxation in a fixed cell, 2 runs (144 atoms, spin-polarised, cell with vacuum): 14 min (6 k-points, 8 steps) and 21 min (12 k-points, 5 steps) on 32 vCPUs.", "Together these used 649 vCPU-hours.", "These runs were for 8 cuts of its faces together."]}}